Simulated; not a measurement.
{"formula": "Ba2PdAg3In4", "space_group": "P-4m2", "property": "optical response and colour of a metal", "method": {"name": "r²SCAN", "program": "dft", "known_error": "In our tests on 21 metals, its reflectance near 633 nm missed the measured one by 4 percentage points in the median, but by 19 to 28 in copper, TiN and AuAl₂, and in an earlier test by 38 in VN."}, "notes": ["The spectrum is that of independent particles, without local fields or spin–orbit coupling. The free electrons' damping isn't calculated, but taken as 0.1 eV. The transitions between bands are smeared by 0.1 eV, and their lifetimes, which would smooth peaks and dips, are left out.", "A reflectance is a flat surface's at normal incidence, and the colour is that of its mirror reflection in daylight. They and ε are means over polarisations. The film is free-standing and has that mean ε, and the sunlight is AM1.5G. The sphere is far smaller than the wavelength, and a value for a range is a mean over photon energy.", "r²SCAN puts the filled d bands of Ag too high, so any transitions from them begin too low, in a true metal by some tenths of an eV.", "The lowest plasmon is taken as the first energy at which ε₁ rises through zero with an ε₂ under 2, or under 5 if that zero is sharp. The strongest peak of energy loss can lie far higher. Over 8 eV ε₁ often grazes zero, so the plasmon can be many eV wide, and another zero could have counted. Its energy hasn't been tested against measurement."], "structure": {"cell": {"a": 4.85, "c": 11.283}, "sites": [["Ba", "2g", 0, 0.5, 0.2407], ["Pd", "1a", 0, 0, 0], ["Ag", "1b", 0.5, 0.5, 0], ["Ag", "2g", 0, 0.5, 0.6374], ["In", "1c", 0.5, 0.5, 0.5], ["In", "1d", 0, 0, 0.5], ["In", "2g", 0, 0.5, 0.8888]], "relaxed_in": "r²SCAN", "starting_structure": "a calculated one from the Alexandria database"}, "values": {"unscreened_plasma_energy_of_free_electrons_eV": 4.5, "least_unscreened_plasma_energy_over_polarisations_eV": 3.59, "polarisation_of_plasmon_and_onset": "across c", "lowest_plasmon_eV": 9.47, "interband_onset_eV": null, "reflectance_percent": {"450 nm": 52, "550 nm": 69, "633 nm": 71, "650 nm": 70}, "permittivity_at_633_nm": {"ε1": -13, "ε2": 13}, "interband_ε2": {"0.5 eV": 57, "0.75 eV": 48, "1 eV": 32, "1.25 eV": 31, "1.5 eV": 24, "2 eV": 11, "3 eV": 4.6, "5 eV": 4.3}, "plasmonic_quality_−ε1/ε2_at_633_nm": 1.0, "colour_CIELAB": {"L*": 86, "a*": -3, "b*": 14, "C*": 14}, "sunlight_absorbed_by_an_opaque_piece_percent": 32, "daylight_through_a_10_nm_film_percent": 40, "width_of_hyperbolic_range_eV": 0.0, "absorption_of_a_small_sphere_in_water_um2_per_um3": {"400 to 700 nm": 33, "700 to 1350 nm": 4.4}, "mean_interband_ε2_from_800_to_2500_nm": 37}, "ground_state": {"method": "r²SCAN", "program": "dft", "energy_above_hull_meV_per_atom": 42, "magnetic_order": "none"}, "notes_on_the_results": {"notes": ["The free electrons' plasma energy is 4.50 eV (4.9 across c and 3.6 along c). The plasmon is given for light polarised across c, where the crystal conducts best. With the transitions between bands, the lowest plasmon lies at 9.47 eV, where that polarisation's ε₁ rises through zero and ε₂, with the free electrons' part, is 1.1.", "Up to 8 eV, the mean ε₂ of the transitions between bands has a local peak of 6.8 at 3.9 eV. For light polarised across c, the ε₂ of the transitions between bands is already over 1 at 0.3 eV, the lowest energy that is looked at, so no onset is given. A clear window, in which it stays under 1 just above the plasmon, is looked for only where the plasmon lies under 5 eV.", "At 633 nm, depending on the polarisation, it reflects 73% across c and 67% along c, a contrast of 6 points.", "Between 0.5 and 5 eV, a small sphere of it in water absorbs with its most prominent peak at 3.12 eV, where its cross-section for each volume is 64 μm² per μm³ and ε is −3.2 + 4.1i for the polarisation that absorbs most. By 5 eV that cross-section has risen further, to 95. The sphere's plasmon needs ε₁ near −3.5 and a small ε₂.", "From 2.77 eV to 3.89 eV, ε₁ is negative for one polarisation and positive for another. But to count as hyperbolic it has to be larger in size than ε₂ in both, and no such range is 0.05 eV wide. Within that stretch it comes nearest at 2.96 eV, where ε is −4.5 + 4.3i across c and 2.1 + 5.2i along c."]}, "run_times": {"this_property": ["r²SCAN single point with independent-particle optics (10 atoms, 256 k-points, 128-point k-mesh for the optics, 165 bands, k·p interpolation between the k-points): 2.7 min on 4 vCPUs (AMD EPYC)."]}}